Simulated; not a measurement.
{"formula": "Ca2LaNi8Pt", "space_group": "R-3m", "property": "orbital make-up of the electronic states", "method": {"name": "r²SCAN, with Löwdin's projections of the states", "program": "our DFT code", "known_error": "In our tests on 61 crystals, our DFT code and VASP agreed within 0.05 eV on a centre and 1 point on a share nine times in ten, but another choice of orbitals often changes a share by 10 to 60% of itself, and typically moves a centre by 0.1 eV, or by 0.3 for an early metal's d and 0.7 for a metal's p."}, "notes": ["Our DFT code projects the states on free atoms' orbitals, made orthogonal by Löwdin's method, and our own script averages over energy, so counts and shares are approximate.", "A shell's centre is the mean energy of the middle 80% of its filled states, over all its element's atoms, and its marks are the means around their 10% and 90% points. Its count includes its share of the bonds, so a formally empty shell has one too.", "Energies are from the Fermi level, and states are counted down to −12 eV, or −17 for La 5d. A shell may have gaps between its marks, so its centre is a mean and needn't be a level. Weight in a distant band can pull a mark far out, and the centre too.", "Densities of states are of both spins, and are converged to about 5%, except beside narrow peaks and in dips. Those at the Fermi level are averaged over about 0.1 eV, so beside a steep edge they take in its tail.", "The rest of the states lies in shells that aren't named, such as most elements' outer s, or in no orbital, as between the atoms. Most metals' empty p shells aren't projected on, so their neighbours' counts and shares take in part of that weight.", "The empty d shell of Ca is projected on for the shares, and not for the counts.", "The d shells of Ca and La are wide enough to take in part of the neighbours' states, so their weight in the filled states and at the Fermi level can be too high.", "The f shell of La is empty in the free atom, so its count is mixed in from other states, and its weight in the filled states and at the Fermi level depends much on the projection.", "These states are calculated without spin–orbit coupling, which would split Pt 5d."], "caution": "The crystal's structure or ground state is in some doubt; see the notes after the results.", "structure": {"cell": {"a": 5.006, "c": 24.791}, "sites": [["Ca", "6c", 0, 0, 0.1408], ["La", "3a", 0, 0, 0], ["Ni", "6c", 0, 0, 0.3326], ["Ni", "18h", 0.1663, 0.8337, 0.2544], ["Pt", "3b", 0, 0, 0.5]], "relaxed_in": "r²SCAN", "starting_structure": "a calculated one from the Open Quantum Materials Database"}, "values": {"filled_shells": {"La 5d": {"electrons_per_atom": 2.6, "centre_eV": -2.93, "lower_mark_eV": -4.9, "upper_mark_eV": -0.9}, "La 4f": {"electrons_per_atom": 0.3, "centre_eV": -1.89, "lower_mark_eV": -3.4, "upper_mark_eV": -0.5}, "Ni 3d": {"electrons_per_atom": 8.9, "centre_eV": -1.79, "lower_mark_eV": -3.3, "upper_mark_eV": -0.6}, "Pt 5d": {"electrons_per_atom": 9.3, "centre_eV": -3.65, "lower_mark_eV": -4.5, "upper_mark_eV": -1.6}}, "states_at_the_fermi_level_per_eV_per_atom": 0.6, "mean_states_per_eV_per_atom_in_ranges_from_the_fermi_level": {"−1.5 to 0 eV": 1.9, "−0.3 to 0 eV": 0.67, "0 to 0.3 eV": 0.65, "0 to 1.5 eV": 0.54}, "shares_at_the_fermi_level_percent": {"Ni 3d": 71, "La 5d": 4, "Ca 3d": 4, "Pt 5d": 3, "La 4f": 1, "the rest": 16}, "states_at_the_fermi_level_per_eV_per_atom_of_its_element": {"Ca 3d": 0.15, "La 5d": 0.3, "La 4f": 0.044, "Ni 3d": 0.64, "Pt 5d": 0.23}}, "ground_state": {"method": "r²SCAN", "program": "our DFT code", "energy_above_hull_meV_per_atom": 7, "magnetic_order": "ferromagnetic", "kind_of_order_is_decided_in_this_method": false}, "notes_on_the_results": {"notes": ["Within 1.5 eV of the Fermi level the density of states, per eV and atom and averaged over about 0.1 eV, is highest (2.78) at −1.15 eV. Within 1.5 eV of the Fermi level it is lowest (0.41) at +0.75 eV.", "The remaining notes are on the crystal's structure and ground state.", "The magnetic order is undecided, since the lowest states are too close to rank with confidence. DFT often gives a metal weak moments that the real one lacks, so this one's may not be real."]}, "run_times": {"this_property": ["Our DFT code, r²SCAN single point with density of states, 2 runs (12 atoms, 8×8×8 k-mesh, 15×15×15 k-mesh for the density of states, spin-polarised): 3.0 to 3.3 min each on 16 vCPUs (Intel Xeon).", "Of these, the runs added for the analysis of the shells (methods run: r²SCAN) used 48 vCPU-minutes.", "Of these, the runs added for the analysis of the Fermi level (methods run: r²SCAN) used 53 vCPU-minutes.", "A calculation may also rest on runs that weren't added for it."]}}